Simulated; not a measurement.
{"material": "amorphous Al₅₂Hf₃₈Si₁₀ oxynitride with 50% N", "nominal_atomic_percent": {"Al": 21.74, "Hf": 15.89, "N": 29.1, "O": 29.1, "Si": 4.18}, "how_its_cells_were_made": "The learned potential PET-MAD-S 1.6 cooled 6 melts of about 100 atoms (starting temperature 4300 to 4400 K) at 94 to 98 K/ps, with its pressure corrected to DFT's, to 45% of their starting temperature, and then to 300 K in a few ps. VASP, in r²SCAN+rVV10 without spin, then relaxed each glass's atoms and volume at 0 K. Springs kept the hot anions from pairing. So fast a quench leaves more disorder than a real glass has, and the composition may really crystallise or unmix.", "cell": "Number 5 of 6. One cell's values scatter about the glass's.", "atoms_in_the_cell": {"Al": 22, "Hf": 15, "N": 28, "O": 29, "Si": 4}, "structure": {"method": "A learned potential's quench, last relaxed in r²SCAN+rVV10 by our DFT code.", "cubic_cell_side_angstrom": 10.506, "positions_angstrom": {"Al": [[5.83, 1.06, 8.93], [8.84, 4.79, 9.38], [6.36, 7.2, 2.86], [9.48, 8.71, 5.68], [8.86, 1.76, 1.15], [3.6, 3.7, 9.29], [2.81, 6.56, 8.65], [1.13, 10.42, 6.59], [7.27, 6.59, 0.23], [1.28, 1.15, 0.08], [4.13, 10.13, 6.56], [1.94, 7.59, 5.9], [3.55, 6.4, 3.61], [6.21, 3.24, 0.46], [1.75, 9.03, 9.37], [4.45, 9.25, 3.56], [4.27, 6.03, 0.53], [4.54, 9.19, 9.05], [8.97, 7.58, 2.83], [10.17, 5.92, 0.96], [4.92, 7.31, 6.16], [0.95, 3.62, 9.28]], "Hf": [[9.45, 0.69, 8.39], [7.28, 2.16, 6.14], [3.35, 3.76, 2.37], [7.82, 5.84, 5.78], [9.25, 0.62, 4.04], [2.43, 0.57, 4.26], [9.79, 9.43, 0.61], [6.86, 10.04, 1.17], [5.49, 1.58, 3.54], [7.13, 8.89, 8.12], [3.49, 3.33, 5.68], [5.94, 4.86, 8.16], [10.2, 3.83, 6.45], [9.72, 7.28, 8.15], [2.08, 8.21, 1.62]], "N": [[1.59, 4.24, 5.82], [2.43, 1.41, 6.35], [7.38, 0.89, 7.8], [5.98, 5.94, 6.49], [5.19, 8.79, 7.22], [9.38, 2.91, 2.55], [7.62, 8.07, 1.54], [7.16, 4.64, 10.1], [3.31, 8.11, 9.84], [1.33, 9.83, 0.48], [9.93, 10.44, 6.09], [4.11, 0.45, 8.24], [8.81, 0.11, 2.0], [3.44, 2.16, 3.68], [9.35, 5.34, 7.66], [3.1, 6.39, 1.86], [4.9, 7.55, 4.16], [2.66, 9.36, 3.14], [9.84, 5.1, 4.64], [1.34, 4.26, 2.98], [6.05, 9.91, 9.8], [2.3, 2.31, 9.39], [9.96, 1.21, 10.31], [8.25, 7.83, 6.68], [1.32, 0.01, 8.36], [9.12, 9.24, 9.12], [0.08, 7.6, 1.69], [5.44, 10.3, 2.47]], "O": [[2.12, 4.9, 8.98], [7.19, 1.74, 0.61], [4.43, 5.79, 9.25], [3.92, 4.21, 0.49], [5.31, 2.7, 9.49], [5.82, 6.29, 1.38], [0.3, 7.7, 6.33], [3.9, 4.74, 4.11], [9.22, 2.37, 5.5], [1.9, 6.58, 4.42], [5.46, 3.03, 2.11], [1.14, 7.46, 8.76], [0.67, 1.43, 3.67], [10.37, 2.75, 8.14], [9.1, 6.5, 10.12], [7.69, 6.95, 4.0], [4.51, 10.48, 4.88], [4.19, 3.81, 7.54], [10.33, 4.39, 10.43], [7.41, 3.87, 7.1], [6.81, 7.21, 9.12], [9.42, 8.94, 3.96], [3.21, 6.87, 6.86], [5.4, 2.43, 5.49], [2.43, 9.32, 5.97], [1.59, 2.3, 1.44], [7.32, 1.02, 4.38], [7.46, 4.26, 4.21], [8.92, 5.56, 2.18]], "Si": [[2.59, 1.2, 8.12], [1.05, 5.08, 4.44], [0.59, 2.78, 2.65], [8.84, 4.39, 3.38]]}}, "density": {"method": "The volume that VASP's r²SCAN+rVV10 gave after the learned potential's quench.", "known_error": "It was 4% from the measured density (root mean square) in 45 oxide glasses and dense films.", "g_per_cm3": 6.07}, "thermal_conductivity": {"method": "Calculated by the harmonic theory of Allen and Feldman, in r²SCAN+rVV10 without spin, by our plane-wave PAW DFT code. That relaxed the cell's atoms again at its volume, to 0.003 eV/Å, and found its force constants by perturbation theory, at 500 eV and Γ. They were interpolated to 4×4×4 wavevectors, with the long-ranged forces of the Born charges. A mode's diffusivity sums its couplings to the others by the heat flux, and we gave that sum's delta function a Gaussian's standard deviation of 1.5 meV, which is four spacings of the lower half of the modes. The modes have Bose–Einstein statistics, and the structure is frozen at every temperature. Anharmonicity, the long free paths of sound waves, any electrons' heat and a film's interfaces are left out.", "known_error": "It usually reads low, and it failed its check on films. For about 55 bulk oxide glasses at room temperature, it gave a median 0.8 of the measured value, and 0.65 to 1.1 for eight in ten. About a quarter of those were measured as diffusivities, which we multiplied by our own heat capacities. For 19 oxide and nitride films the median was 0.8 too, but that range was 0.5 to 1.6, and it predicted the changes between one laboratory's films no better than assuming none. In–Zn and In–Ga–Zn oxides read 0.45 to 0.75, and no oxide of Hf or Zr could be checked. Other temperatures are nearly unchecked, and the cold values can be much lower still, as Si₃N₄'s was at 100 K.", "at_300_k_w_per_m_k": 0.849, "along_x_y_and_z_at_300_k_w_per_m_k": [0.853, 0.847, 0.848], "by_temperature_w_per_m_k": {"100 K": 0.354, "150 K": 0.526, "200 K": 0.663, "250 K": 0.769, "300 K": 0.849, "400 K": 0.955, "500 K": 1.02, "600 K": 1.05}}, "dielectric_response": {"method": "Perturbation theory in r²SCAN+rVV10 by our DFT code, on a shifted 2×2×2 mesh, with the ions' part from the harmonic modes at Γ. One soft mode can dominate that part in a cell.", "known_error": "These weren't themselves checked against measurements. In 356 oxide cells both constants were a median 2% above those of a method in VASP, whose static constant erred by about 25% against measured oxides. That one was 1.6 to 1.8 times too high for five of nine films with much La or Zr, and only 0.4 to 0.6 of the four highest measured constants, those of Nb₂O₅, SrTa₂O₆, LaLuO₃ and a bismuth borate.", "electronic_dielectric_constant": 4.49, "static_dielectric_constant": 15.2, "mean_born_charges_e": {"Al": 2.8, "Hf": 4.61, "N": -2.73, "O": -2.31, "Si": 3.18}}, "run_times": ["r²SCAN+rVV10 relaxation, perturbation theory with a field and Allen–Feldman sums in our DFT code (98 atoms): 502 s on 16 vCPUs (AMD EPYC)."]}